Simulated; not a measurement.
{"formula": "CsSb(PO4)2", "space_group": "R-3", "property": "relaxed structure and formation energy", "method": {"name": "r²SCAN", "program": "dft", "known_error": "On oxides and halides in our tests, it missed measured formation enthalpies by 0.07 eV per atom and volumes by 1% on average. Its competing phases and elements may have used any of our builds. Put on one zero, their energies agreed within 0.13 meV per atom in nine of ten, but about one magnetic run in fifty ended in another state."}, "notes": ["A learned potential took the relaxation's first steps, and DFT finished it. No distortion of lower symmetry was looked for, except any that an order of spins or orbitals brings, so the crystal may be unstable against one.", "The values with spin–orbit coupling rest on a further run, with no atom moved. All the others leave it out.", "The hull is built from a list of measured and predicted phases of these elements, in the same method. Most of those were relaxed by a learned potential and then loosely by DFT, which in a few left the potential's cell as it was.", "A label such as O1 counts that element's sites, in the structure's order.", "The formation energy is relative to bcc Cs, rhombohedral Sb, black P (measured enthalpies usually start from red P or else from white P, which lies higher) and O₂ molecules.", "The gap in r²SCAN is typically 20 to 30% too narrow, by our tests."], "values": {"formation_energy_eV_per_atom": -2.188, "energy_above_hull_meV_per_atom": 0, "cohesive_energy_eV_per_atom": 4.92, "band_gap_eV": 4.1, "gap_is_direct": false, "least_direct_gap_eV": 4.23, "density_g_per_cm3": 3.92, "volume_Å3_per_atom": 15.68, "magnetic_order": "none", "formation_energy_with_spin_orbit_eV_per_atom": -2.185, "band_gap_with_spin_orbit_eV": 4.09, "least_direct_gap_with_spin_orbit_eV": 4.23, "dimensions_of_bonding": 3, "is_polar": false, "nearest_neighbours_Å": {"P–O": 1.48, "Sb–O": 1.96, "Cs–O": 3.14}, "neighbours": {"Cs": "6 O at 3.14 Å [CsO₆ octahedron, angles 79 to 101°; 6 more O at 3.93 Å]", "Sb": "6 O at 1.96 Å [SbO₆ octahedron]", "P": "4 O (1 at 1.48 and 3 at 1.56 Å)", "O1": "1 P at 1.48 Å and 3 Cs at 3.14 Å", "O2": "1 P at 1.56 Å and 1 Sb at 1.96 Å (P–O–Sb 138°)"}, "lowest_mixture_of_other_formulas": [{"formula": "SbO(PO4)", "space_group": "C2/c", "share_of_atoms": 0.583, "formation_energy_eV_per_atom": -1.939, "structure_is_from": "the Materials Project"}, {"formula": "CsPO3", "space_group": "P2_1/c", "share_of_atoms": 0.417, "formation_energy_eV_per_atom": -2.452, "structure_is_from": "the Materials Project"}], "energy_above_that_mixture_meV_per_atom": -36}, "measured": ["Measured on CsSbP2O8 (P-3): volume 15.50 Å³/atom (293 K, diffraction)."], "structure": {"cell": {"a": 4.842, "c": 27.798}, "sites": [["Cs", "3a", 0, 0, 0], ["Sb", "3b", 0, 0, 0.5], ["P", "6c", 0, 0, 0.2291], ["O", "6c", 0, 0, 0.2823], ["O", "18f", 0.0173, 0.3859, 0.875]], "relaxed_in": "r²SCAN", "before_relaxation": {"source": "a calculated one from the Alexandria database", "space_group": "R-3", "cell": {"a": 4.914, "c": 28.146}, "sites": [["Cs", "3a", 0, 0, 0], ["Sb", "3b", 0, 0, 0.5], ["P", "6c", 0, 0, 0.229], ["O", "6c", 0, 0, 0.282], ["O", "18f", 0.0173, 0.3886, 0.8753]]}}, "notes_on_the_results": {"notes": ["Through its 6 O, Sb shares corners with 6 P. Through its 4 O, P shares corners with 3 Sb. That count leaves out Cs.", "Another structure of this formula, a measured one (COD 4030181) in space group P-3, is level with the crystal, and has nearly the same volume.", "No moments survive from a start with parallel spins.", "The band gap is indirect, from the zone-boundary point k = (0, 0, 1.5) to Γ. The least direct gap lies at a point near k = (0.02, 0.02, 0.78). Here k is in the reciprocal axes of the conventional cell."]}, "run_times": {"relaxation_and_ground_state": ["The learned potential PET-MAD, first guess at the structure, which DFT may not use (12 atoms): 15 s on 4 vCPUs (AMD EPYC).", "r²SCAN single point, 3 runs (12 atoms): from 6 s (32 k-points) to 17 s (256 k-points) on 4 vCPUs (Intel Xeon), summing to 36 s.", "r²SCAN relaxation (12 atoms, 50 k-points, 6 steps): 15 s on 4 vCPUs (Intel Xeon).", "r²SCAN single point with band energies, 3 runs (12 atoms, 50 k-points): from 10 s (bands at 28 k-points) to 15 s (bands at 68 k-points) on 4 vCPUs (Intel Xeon), summing to 36 s.", "r²SCAN+SOC single point with band energies (12 atoms, 32 k-points, bands at 11 k-points): 7 s on 16 vCPUs (AMD EPYC).", "Together these used 8.7 vCPU-minutes."]}}